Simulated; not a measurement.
{"formula": "Na3Dy2BiTe6", "space_group": "C2/m", "property": "effective masses", "method": {"name": "r²SCAN+rVV10 without spin–orbit coupling or phonons, as the bare bands' conductivity masses, averaged over each edge's carriers at 300 K", "program": "Our DFT code and BoltzTraP2 26.3.1", "known_error": "Without spin–orbit coupling, masses in compounds of Tl, Pb, Bi, Po or At can be far off, and in our tests on two lead chalcogenides were about four times the measured ones or more."}, "notes": ["A carrier's mass is the harmonic mean over directions.", "The distance to the next band is the least at one k-point, among the states within 0.1 eV of the edge.", "Spin–orbit coupling on its heavy atoms can change the masses markedly.", "Real 4f levels, which are left out, can lie within the gap, and then take the place of a band edge.", "Coordinates of k are in the reciprocal axes of the conventional cell.", "The remaining notes are on the crystal's structure and ground state.", "Dy is calculated as trivalent, with its 4f electrons held in the core, so their moment and levels are left out. Its PAW file is pslibrary's, regenerated with an added f projector that was set by agreement with VASP.", "Without spin–orbit coupling, the gap in r²SCAN+rVV10 of a compound of Pb, Bi or Po can be far wider than the real one, as it is in PbTe and Bi₂Te₃.", "With spin–orbit coupling a gap in r²SCAN+rVV10 is usually too narrow, so it needn't be nearer the real one than the gap without.", "The ground state's values with spin–orbit coupling are our DFT code's without it, plus the changes that VASP finds in r²SCAN, since our DFT code can't add it with our PAW files that hold 4f electrons in the core."], "caution": "The crystal's structure or ground state is in some doubt; see the notes after the results.", "structure": {"cell": {"a": 7.657, "b": 13.26, "c": 7.856, "beta": 108.94}, "sites": [["Na", "2a", 0, 0, 0], ["Na", "4g", 0, 0.338, 0], ["Dy", "4h", 0, 0.1674, 0.5], ["Bi", "2d", 0, 0.5, 0.5], ["Te", "4i", 0.2403, 0, 0.735], ["Te", "8j", 0.2479, 0.3313, 0.737]], "relaxed_in": "r²SCAN+rVV10", "starting_structure": "a calculated one from the Alexandria database"}, "values": {"electron_mass_mₑ": 0.78, "electron_masses_by_direction_mₑ": {"at 16° from the normal to the ab plane": 0.63, "at 16° from a": 0.87, "along b": 0.9}, "electron_density_of_states_mass_mₑ": 1.3, "effective_density_of_conduction_states_at_300_K_per_cm3": 3.8e+19, "conduction_bottom_at": "zone-boundary point k = (0, 1, 0)", "distance_to_the_next_conduction_band_eV": 0.11, "hole_mass_mₑ": 1.3, "hole_masses_by_direction_mₑ": {"at 7° from a": 0.92, "along b": 1.2, "at 7° from the normal to the ab plane": 2.4}, "hole_density_of_states_mass_mₑ": 2.1, "effective_density_of_valence_states_at_300_K_per_cm3": 7.9e+19, "valence_top_at": "near k = (0.09, 0, −0.13)", "distance_to_the_next_valence_band_eV": 0.0}, "ground_state": {"method": "r²SCAN+rVV10", "program": "our DFT code", "energy_above_hull_meV_per_atom": 5, "magnetic_order_without_4f_moments": "none"}, "notes_on_the_results": {"notes": ["The remaining notes are on the crystal's structure and ground state.", "The ground state's band edges weren't searched for again with spin–orbit coupling, so its gap with that may be too wide."]}, "run_times": {"this_property": ["Our DFT code, r²SCAN+rVV10 single point with band energies, 5 runs (12 atoms, 3×3×3 k-mesh): from 5 s (bands at 52 k-points) to 34 s (bands at 320 k-points) on 16 vCPUs, summing to 1.8 min.", "Our DFT code, r²SCAN+rVV10 single point with band energies, 2 runs (12 atoms, 3×3×3 k-mesh): 18 s (bands at 1 k-point) and 19 s (bands at 10 k-points) on 4 vCPUs (Intel Xeon).", "BoltzTraP2, band interpolation and Boltzmann transport (12 atoms, 7 bands, 566 irreducible k-points): 21 s on 4 vCPUs (AMD EPYC).", "Together these used 32 vCPU-minutes."]}}